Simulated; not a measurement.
{"formula": "La2PdGe3", "space_group": "Fmmm", "property": "relaxed structure and formation energy", "method": {"name": "r²SCAN", "program": "dft", "known_error": "On alloys and other crystals with few anions or none in our tests, it missed measured formation enthalpies by 0.05 eV per atom and volumes by 1.5% on average. Its competing phases and elements may have used any of our builds. Put on one zero, their energies agreed within 0.13 meV per atom in nine of ten, but about one magnetic run in fifty ended in another state."}, "notes": ["A learned potential took the relaxation's first steps, and DFT finished it. No distortion of lower symmetry was looked for, except any that an order of spins or orbitals brings, so the crystal may be unstable against one.", "The hull is built from a list of measured and predicted phases of these elements, in the same method. Most of those were relaxed by a learned potential and then loosely by DFT, which in a few left the potential's cell as it was.", "In our tests the cohesive energies of 22 transition metals missed by 0.4 eV per atom on average, and a compound carries its elements' errors in proportion.", "The states at the Fermi level are averaged over about 0.1 eV.", "A label such as La1 counts that element's sites, in the structure's order.", "The formation energy is relative to double hcp La, fcc Pd (ferromagnetic in r²SCAN, unlike the real metal; the moments lower that metal by about 10 meV per Pd atom) and diamond Ge."], "values": {"formation_energy_eV_per_atom": -0.979, "energy_above_hull_meV_per_atom": 0, "cohesive_energy_eV_per_atom": 4.91, "band_gap_eV": 0.0, "states_at_fermi_level_per_eV_per_atom": 0.58, "unenhanced_sommerfeld_coefficient_mJ_per_K2_per_mol_of_atoms": 1.36, "density_g_per_cm3": 7.17, "volume_Å3_per_atom": 23.26, "magnetic_order": "none", "dimensions_of_bonding": 3, "is_polar": false, "nearest_neighbours_Å": {"Pd–Ge": 2.46, "La–Ge": 3.3}, "neighbours": {"La1": "8 Ge at 3.30 Å and 4 Pd at 3.31 Å", "La2": "10 Ge (6 at 3.30 and 4 at 3.32 Å) and 2 Pd at 3.31 Å", "Pd": "3 Ge at 2.46 Å and 6 La at 3.31 Å", "Ge1": "1 Pd at 2.46 Å, 2 Ge at 2.50 Å and 6 La at 3.30 Å", "Ge2": "1 Pd at 2.46 Å, 2 Ge at 2.49 and 2.50 Å and 6 La (4 at 3.30 and 2 at 3.32 Å)"}, "lowest_mixture_of_other_formulas": [{"formula": "La3Pd2Ge4", "space_group": "C2/m", "share_of_atoms": 0.6, "formation_energy_eV_per_atom": -0.991, "structure_is_from": "Alexandria"}, {"formula": "La3Ge5", "space_group": "Fdd2", "share_of_atoms": 0.267, "formation_energy_eV_per_atom": -0.855, "structure_is_from": "the Materials Project"}, {"formula": "LaPdGe2", "space_group": "Cmcm", "share_of_atoms": 0.133, "formation_energy_eV_per_atom": -0.885, "structure_is_by_analogy": true}], "energy_above_that_mixture_meV_per_atom": -38}, "structure": {"cell": {"a": 8.597, "b": 8.75, "c": 14.839}, "sites": [["La", "8f", 0.25, 0.25, 0.25], ["La", "8h", 0, 0.2472, 0], ["Pd", "8i", 0, 0, 0.3336], ["Ge", "8i", 0, 0, 0.1677], ["Ge", "16n", 0.2481, 0, 0.4161]], "relaxed_in": "r²SCAN", "before_relaxation": {"source": "a calculated one from the Alexandria database", "space_group": "Fmmm", "cell": {"a": 8.646, "b": 8.685, "c": 14.967}, "sites": [["La", "8f", 0.25, 0.25, 0.25], ["La", "8h", 0, 0.2472, 0], ["Pd", "8i", 0, 0, 0.3333], ["Ge", "8i", 0, 0, 0.1677], ["Ge", "16n", 0.2482, 0, 0.4162]]}}, "notes_on_the_results": {"notes": ["Another structure of this formula, one built by analogy with a form of Nd₂PdGe₃, in space group Pmm2, lies 27 meV per atom above the crystal.", "The relaxed crystal is itself among the listed phases, one from Alexandria.", "No lower state came from starting with parallel or opposed spins."]}, "run_times": {"relaxation_and_ground_state": ["The learned potential PET-MAD, first guess at the structure, which DFT may not use (12 atoms): 11 s on 4 vCPUs (Intel Xeon).", "r²SCAN single point, 6 runs (12 atoms): from 10 s (128 k-points, light settings) to 27 s (128 k-points, spin-polarised, light settings) on 4 vCPUs, summing to 2.0 min.", "r²SCAN single point, 5 runs: from 11 s (12 atoms, 360 k-points) to 29 s (24 atoms, 64 k-points, spin-polarised, light settings) on 16 vCPUs, summing to 90 s.", "r²SCAN relaxation (12 atoms, 147 k-points, 5 steps): 26 s on 16 vCPUs (Intel Xeon).", "r²SCAN single point with band energies (12 atoms, 192 k-points, bands at 160 k-points): 22 s on 16 vCPUs (AMD EPYC).", "Together these used 45 vCPU-minutes."]}}